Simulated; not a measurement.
{"formula": "La2MgPd4Sb3", "space_group": "P-4m2", "property": "plasma frequency and Fermi velocity", "method": {"name": "r²SCAN", "program": "The DFT code and BoltzTraP2 26.3.1", "known_error": "In our tests on 28 metals, its plasma frequencies missed the measured ones by 13% in the median and were mostly too high, most of all in the magnets Fe and FeSn, at 1.7 and 2.6 times the measured."}, "notes": ["BoltzTraP2 interpolated the bands from 234 irreducible k-points. The sums over the Fermi surface are at 300 K, without spin–orbit coupling. The plasma frequency is Drude's, unscreened. All electrons are taken to have one mean free path λ, which isn't calculated. Correlations that make electrons heavier are left out."], "values": {"plasma_frequency_eV": 3.57, "rms_fermi_velocity_1e5_m_per_s": 4.76, "resistivity_times_mean_free_path_1e-16_ohm_m2": 20.0, "lowest_plasma_frequency_eV": 2.85, "highest_plasma_frequency_eV": 3.88, "resistivity_times_mean_free_path_along_best_axis_1e-16_ohm_m2": 16.8, "resistivity_times_mean_free_path_along_worst_axis_1e-16_ohm_m2": 32.4}, "structure": {"cell": {"a": 4.52, "c": 10.939}, "sites": [["La", "2g", 0, 0.5, 0.2649], ["Mg", "1a", 0, 0, 0], ["Pd", "1c", 0.5, 0.5, 0.5], ["Pd", "1d", 0, 0, 0.5], ["Pd", "2g", 0, 0.5, 0.8707], ["Sb", "1b", 0.5, 0.5, 0], ["Sb", "2g", 0, 0.5, 0.6334]], "relaxed_in": "r²SCAN", "starting_structure": "a calculated one from the Alexandria database"}, "ground_state": {"method": "r²SCAN", "program": "dft", "energy_above_hull_meV_per_atom": 31, "magnetic_order": "none"}, "notes_on_the_results": {"notes": ["The plasma frequency is 3.88 eV in the ab plane and 2.85 along c, with a root mean square of 3.57. On their own k-mesh, these sums have 0.48 states per eV and atom at the Fermi level.", "The resistivity times λ is 16.8 × 10⁻¹⁶ Ω m² in the ab plane and 32.4 along c, with a harmonic mean of 20.0."]}, "run_times": {"this_property": ["r²SCAN single point with band energies (10 atoms, 196 k-points, bands at 42 k-points): 22 s on 4 vCPUs (AMD EPYC).", "r²SCAN single point with band energies, 4 runs (10 atoms, 196 k-points): from 11 s (bands at 105 k-points) to 42 s (bands at 320 k-points) on 16 vCPUs (AMD EPYC), summing to 1.9 min.", "BoltzTraP2, band interpolation and Boltzmann transport, 3 runs (10 atoms, 5 bands): from 3 s (42 irreducible k-points) to 5 s (234 irreducible k-points) on 4 vCPUs (Intel Xeon), summing to 11 s.", "Together these used 33 vCPU-minutes."]}}